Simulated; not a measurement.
{"formula": "Sr2Y2Sn2O", "space_group": "I4/mmm", "property": "relaxed structure and formation energy", "method": {"name": "r²SCAN", "program": "dft", "known_error": "On alloys and other crystals with few anions or none in our tests, it missed measured formation enthalpies by 0.05 eV per atom and volumes by 1.5% on average. Its competing phases and elements may have used one too. Put on one zero, their energies agreed within 0.13 meV per atom in nine of ten, but about one magnetic run in fifty ended in another state."}, "notes": ["A learned potential took the relaxation's first steps, and DFT finished it. No distortion of lower symmetry was looked for, except any that an order of spins or orbitals brings, so the crystal may be unstable against one.", "The values with spin–orbit coupling rest on a further run, with no atom moved. All the others leave it out.", "The hull is built from a list of measured and predicted phases of these elements, in the same method. Most of those were relaxed by a learned potential and then loosely by DFT, which in a few left the potential's cell as it was.", "In our tests the cohesive energies of 22 transition metals missed by 0.4 eV per atom on average, and a compound carries its elements' errors in proportion.", "The states at the Fermi level are averaged over about 0.1 eV.", "Our list of phases has no other structure of this formula, so none was compared."], "caution": "Some of these results are doubtful; see the notes after them.", "structure": {"cell": {"a": 4.763, "c": 17.395}, "sites": [["Sr", "4e", 0, 0, 0.1721], ["Y", "4c", 0, 0.5, 0], ["Sn", "4e", 0, 0, 0.3738], ["O", "2a", 0, 0, 0]], "relaxed_in": "r²SCAN", "before_relaxation": {"source": "a guess, made by putting other elements into another crystal's structure, and relaxing or resizing it with learned potentials", "space_group": "I4/mmm", "cell": {"a": 4.81, "c": 17.31}, "sites": [["Sr", "4e", 0, 0, 0.1718], ["Y", "4c", 0, 0.5, 0], ["Sn", "4e", 0, 0, 0.3756], ["O", "2a", 0, 0, 0]]}}, "values": {"formation_energy_eV_per_atom": -1.577, "energy_above_hull_meV_per_atom": 0, "cohesive_energy_eV_per_atom": 4.6, "band_gap_eV": 0.0, "states_at_fermi_level_per_eV_per_atom": 0.06, "unenhanced_sommerfeld_coefficient_mJ_per_K2_per_mol_of_atoms": 0.15, "density_g_per_cm3": 5.1, "volume_Å3_per_atom": 28.19, "magnetic_order": "none", "formation_energy_with_spin_orbit_eV_per_atom": -1.579, "band_gap_with_spin_orbit_eV": 0.0, "states_at_fermi_level_with_spin_orbit_per_eV_per_atom": 0.06, "dimensions_of_bonding": 3, "is_polar": false, "nearest_neighbours_Å": {"Y–O": 2.38, "Sr–O": 2.99, "Y–Sn": 3.24}, "neighbours": {"Sr": "1 O at 2.99 Å and 5 Sn (4 at 3.46 and 1 at 3.51 Å)", "Y": "2 O at 2.38 Å (180° apart), 4 Sn at 3.24 Å and 4 Y at 3.37 Å", "Sn": "4 Y at 3.24 Å and 5 Sr (4 at 3.46 and 1 at 3.51 Å)", "O": "4 Y at 2.38 Å and 2 Sr at 2.99 Å [OY₄Sr₂ octahedron, uneven bonds]"}, "shortest_distances_of_other_pairs_Å": {"Sr–Y": 3.83}, "lowest_mixture_of_other_formulas": [{"formula": "Sr2Sn", "space_group": "Pnma", "share_of_atoms": 0.357, "formation_energy_eV_per_atom": -0.753, "structure_is_from": "the Materials Project"}, {"formula": "Y2O3", "space_group": "Ia-3", "share_of_atoms": 0.238, "formation_energy_eV_per_atom": -3.871, "structure_is_from": "the Materials Project"}, {"formula": "Sr2Y3Sn4", "space_group": "P2_1/c", "share_of_atoms": 0.214, "formation_energy_eV_per_atom": -0.874, "structure_is_by_analogy": true}, {"formula": "Y5Sn3", "space_group": "P6_3/mcm", "share_of_atoms": 0.191, "formation_energy_eV_per_atom": -0.866, "structure_is_from": "the Materials Project"}], "energy_above_that_mixture_meV_per_atom": -34}, "notes_on_the_results": {"notes": ["The formation energy is relative to fcc Sr (ferromagnetic in r²SCAN, unlike the real metal; the moments lower it by about 8 meV per atom), hcp Y (ferromagnetic in r²SCAN, unlike the real metal; the moments lower it by about 40 meV per atom), grey Sn and O₂ molecules.", "The relaxed crystal is itself among the listed phases, one built by analogy with a form of Sr₂Sc₂Sn₂O.", "No moments survive from a start with parallel spins.", "It has no gap, as the valence and conduction bands overlap, by at least 0.28 eV.", "With spin–orbit coupling it has no gap, as the valence and conduction bands overlap by at least 0.23 eV. Without it there is none, as they overlap by at least 0.28 eV. The two overlaps come from different k-points, so a change in them needn't all be the coupling's.", "Its bands, in r²SCAN, touch or overlap only slightly, and that functional can close a real gap."]}, "run_times": {"relaxation_and_ground_state": ["The learned potential PET-MAD, first guess at the structure, which DFT may not use (7 atoms): 10 s on 4 vCPUs (Intel Xeon).", "r²SCAN single point, 4 runs (7 atoms): from 9 s (243 k-points, light settings) to 16 s (512 k-points) on 4 vCPUs (AMD EPYC), summing to 51 s.", "r²SCAN relaxation (7 atoms, 243 k-points, 5 steps): 11 s on 4 vCPUs (AMD EPYC).", "r²SCAN single point with band energies, 3 runs (7 atoms, 243 k-points): from 11 s (bands at 17 k-points) to 24 s (bands at 127 k-points) on 4 vCPUs (AMD EPYC), summing to 49 s.", "r²SCAN single point with band energies (7 atoms, 243 k-points, bands at 347 k-points): 19 s on 16 vCPUs (AMD EPYC).", "r²SCAN single point with density of states (7 atoms, 147 k-points, 1,176-point k-mesh for the density of states): 24 s on 4 vCPUs (AMD EPYC).", "r²SCAN+SOC single point with density of states (7 atoms, 147 k-points, 1,176-point k-mesh for the density of states): 20 s on 16 vCPUs (AMD EPYC).", "r²SCAN+SOC single point with band energies (7 atoms, 147 k-points, bands at 11 k-points): 11 s on 16 vCPUs (AMD EPYC).", "Together these used 23 vCPU-minutes."]}}